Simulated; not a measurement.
{"formula": "Cu2FeF9", "space_group": "P-3m1", "property": "altermagnetism and spin splitting", "method": {"name": "r²SCAN+U (U = 3 eV on Cu and 2.5 eV on Fe)", "program": "dft", "known_error": "Its classing of a given order agreed with a second analysis for all 137 antiferromagnets in our tests, so it is as sure as the calculated order and structure."}, "notes": ["In the calculated order, spins are opposed in all of the Cu–Cu pairs at 3.74 Å and in all of the Cu–Fe pairs at 3.78 Å. The real crystal's pattern can be another.", "The remaining notes are on the crystal's structure and ground state.", "In our tests on five chlorides and bromides, the gap in r²SCAN with a U was up to 1.5 eV too narrow. We have tested no fluoride, whose gap may be several eV too narrow.", "r²SCAN+U can choose the wrong magnetic order, or give one to a crystal that really has none.", "Where Cu is beyond divalent, the gap and the moments can be false: r²SCAN with a U gave both to LaCuO₃, whose films are paramagnetic metals (Wang et al., arXiv:2504.07369, 2025)."], "values": {"is_altermagnet": false, "largest_spin_moment_within_a_sphere_μB": 3.95}, "structure": {"cell": {"a": 5.326, "c": 6.52}, "sites": [["Cu", "2d", "1/3", "2/3", 0.3366], ["Fe", "1a", 0, 0, 0], ["F", "3f", 0.5, 0, 0.5], ["F", "6i", 0.1681, 0.8319, 0.1684]], "relaxed_in": "r²SCAN+U (U = 3 eV on Cu and 2.5 eV on Fe)", "starting_structure": "a calculated one, made by putting other elements into a structure from the Materials Project or the Crystallography Open Database and relaxing it with the learned potential PET-OMat"}, "ground_state": {"method": "r²SCAN+U", "program": "dft", "energy_above_hull_meV_per_atom": 32, "magnetic_order": "antiferromagnetic"}, "notes_on_the_results": {"notes": ["It isn't an altermagnet, since a translation takes one spin's atoms to the other's, which makes the two spins' bands the same at every k-point. None of the orders that were searched is one."]}}